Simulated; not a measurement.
{"formula": "Pb2ZrTiO6", "space_group": "R3m", "property": "a dopant's or impurity's charge states, levels and formation energy", "of": {"defect": "Hf on Ti's site"}, "series": ["Guests on Ti's site in Pb2ZrTiO6 (R3m)", "Hf on Ti's site in different crystals"], "results": {"r²SCAN": {"method": {"name": "r²SCAN supercell at one k-point, searched from several starting structures in PBEsol, corrected for its size, and set against HSE06's band edges, with the energies of the states that are stable or nearly so from a larger supercell of 130 atoms", "program": "VASP 6.6.1 for the supercells and the alignment of the band edges, and our DFT code for the host's permittivities, gap in HSE06 and competing phases, with our own scripts for the search, the relaxations and the size correction", "known_error": "As it's run here, against 33 measured levels of 4d and 5d metals on a site (21 in Si or Ge), this method was 0.18 eV off on average, or 14% of the gap (35% at worst), and mostly too high, where guessing mid-gap is 26% off. Any that it didn't find in the gap (5) count as at its edge. That passed our mark. The tests of the method as it's run here weren't blind: the calculation, and our rules for which values count, were refined after results on those cases had been seen, though nothing was fitted to them. Localised holes have come out as much as 0.8 eV too deep, which for Zn in Ga₂O₃ was 108% of the measured depth. Formation energies were checked only for 8 interstitial 3d metals in Si, and were 0.43 eV (16%) from measured ones on average, and mostly too low.", "formation_energies": "They are VASP's, all raised by 0.38 eV, which is our DFT code's difference from it on single points at a charge of 0, each with its own elements. That is because VASP's PAW files here are lighter. The codes' difference can change with the guest's valence and bonds, so at another charge most of that shift may not apply."}, "values": {"host_band_gap_in_HSE06_eV": 3.88, "stable_charges": [1, 0], "transition_levels": [{"charges": "+1/0", "rests_on": "the carrier's orbital in the distorted cell without it, which avoids self-interaction", "above_valence_band_eV": 0.2, "below_conduction_band_eV": 3.68}], "formation_energy_with_fermi_level_at_valence_band_top_eV": {"+2": 0.03, "+1": -0.15, "0": 0.06}, "formation_energy_with_fermi_level_in_mid_gap_eV": 0.06, "growth_for_these_energies": {"favours_the_defect": "most", "chemical_potentials_from_elements_at_0_K_eV": {"Hf": -9.21, "Ti": -8.05}, "in_equilibrium_with": ["the phases into which the crystal would decompose, in its place", "solid PbO from the Materials Project", "solid PbTiO₃ from the Materials Project", "solid HfO₂ from the Materials Project"]}, "unpaired_electrons": {"+1": 1, "0": 0}}, "bader_charges": {"method": "Bader's partition of r²SCAN's density in our DFT code, on VASP's structures and spins, in units of e. They are usually much smaller than formal charges.", "by_the_cell's_charge": {"0": {"guest": 2.7, "atom_that_it_replaces": 2.35, "nearest_neighbours": [{"element": "O", "count": 6, "mean_charge": -1.35, "in_the_perfect_crystal": -1.3}]}}}, "second_code": {"method": "Our DFT code repeated the stable states in r²SCAN as single points on VASP's structures and spins, with its own PAW files and its own energies of the elements. It then searched each for a lower electronic state, with the spin free and the atoms held. The structures, the band edges, any change in a larger supercell and any hydrogen-like estimate are taken from the first calculation, so those aren't checked. For a localised carrier only the closed shell at its structure was repeated, since its energy is taken from that.", "levels_above_valence_band": {"(+1/0)": {"VASP_eV": 0.2, "dft_eV": 0.19, "difference_as_percent_of_the_gap": -0.2}}, "formation_energy_from_the_elements_in_mid_gap": {"dft_eV": -1.11, "difference_as_percent": 25.6}, "search_by_charge": {"0": "It found no state more than 0.05 eV lower."}}}, "HSE06": {"method": {"name": "HSE06 supercell at one k-point, with the atoms relaxed from where r²SCAN left them after a search in PBEsol, and also from where the other hybrid did, and corrected for its size, with r²SCAN's changes of energy in a larger supercell of 130 atoms", "program": "Our DFT code, after the semilocal runs in VASP 6.6.1, with our own scripts for the search, the relaxations and the size correction", "known_error": "As it's run here, against 33 measured levels of 4d and 5d metals on a site (21 in Si or Ge), this method was 0.12 eV off on average, or 10% of the gap (32% at worst), and mostly too high, where guessing mid-gap is 26% off. Any that it didn't find in the gap (6) count as at its edge. That passed our mark. The tests of the method as it's run here weren't blind: the calculation, and our rules for which values count, were refined after results on those cases had been seen, though nothing was fitted to them. It usually binds a localised hole less deeply than the study in r²SCAN does."}, "values": {"host_band_gap_eV": 3.92, "stable_charges": null, "transition_levels": null}}, "DD-RSH-CAM": {"method": {"name": "DD-RSH-CAM supercell at one k-point, with the atoms relaxed from where r²SCAN left them after a search in PBEsol, and also from where the other hybrid did, and corrected for its size, with r²SCAN's changes of energy in a larger supercell of 130 atoms", "program": "Our DFT code, after the semilocal runs in VASP 6.6.1, with our own scripts for the search, the relaxations and the size correction", "known_error": "As it's run here, against 31 measured levels of 4d and 5d metals on a site (21 in Si or Ge), this method was 0.17 eV off on average, or 13% of the gap (32% at worst), and mostly too high, where guessing mid-gap is 25% off. Any that it didn't find in the gap (6) count as at its edge. That passed our mark. It gave no value for 2 more. The tests of the method as it's run here weren't blind: the calculation, and our rules for which values count, were refined after results on those cases had been seen, though nothing was fitted to them. Localised holes have come out over 1 eV too deep, which for Li in MgO is over 150% of the measured depth."}, "values": {"host_band_gap_eV": 4.42, "stable_charges": null, "transition_levels": null}}}, "formation_energy_from_the_elements_in_mid_gap": {"about": "The guest comes from its element at 0 K, and any atom that it replaces returns to its own, so no compound limits their chemical potentials. The Fermi level is in the middle of HSE06's gap, and each method has its own lowest charge there. The elements have r²SCAN's structures and magnetic orders in each method, but for weak moments and moves worth under 0.05 eV, and any change that r²SCAN found in a larger supercell is added in each. Unless it's noted otherwise, the r²SCAN and rev-vdW-DF2 values are VASP's, shifted by our DFT code's difference from it on single points in r²SCAN. The HSE06 value comes from the same code and supercells as its levels, with no dispersion forces. The rev-vdW-DF2 value comes from single points in VASP on r²SCAN's structures and spins, at each charge within 0.5 eV of the lowest in r²SCAN. HSE06's and rev-vdW-DF2's formation energies haven't been checked against measurements. HSE06's value rests on elemental Hf and Ti, and a hybrid is poorly suited to a metal with partly filled d bands. The shift of VASP's values is 0.38 eV upwards.", "r²SCAN": {"program": "VASP, shifted towards our DFT code", "charge": 0, "energy_eV": -1.11}, "HSE06": {"program": "our DFT code", "charge": 0, "energy_eV": -1.09, "by_charge_with_fermi_level_at_valence_band_top_eV": {"0": -1.09}}, "rev-vdW-DF2": {"program": "VASP, shifted towards our DFT code", "charge": 0, "energy_eV": -1.04}, "agreement": {"on_the_sign": "they agree", "spread_eV": 0.07, "spread_as_percent_of_the_mean_size": 6}}, "explaining_quantities": {"about": "These are for the first supercell, and the charges that came out stable, except those whose energy is only an estimate. Each functional relaxes from the last one's structure, and stops once it's predicted to gain under 8 meV more (16 in r²SCAN, after its first step), so distances may be a few hundredths of an Å off its own minimum, or still the last one's. One k-point can split bonds that should be equal, by as much as 6% for a soft centre in a narrow gap, and so a splitting of that size doesn't show a real distortion. A guest's move off its site may be false too. Orbitals are Kohn–Sham ones at the supercell's one k-point, which misses the band edges, and count from that functional's own valence-band top with no correction for the cell's charge, so they aren't transition levels. The nearest atoms needn't all be bonded.", "host_band_edges_on_r²SCAN's_structure_with_the_mean_potentials_aligned": {"r²SCAN": {"valence_band_top_eV": 0.0, "conduction_band_bottom_eV": 2.99}, "HSE06": {"valence_band_top_eV": -0.43, "conduction_band_bottom_eV": 3.45}}, "host_static_permittivity_in_r²SCAN_principal_values": [30.0, 177.4, 177.4], "r²SCAN": {"moments_and_shares": "within VASP's atomic spheres", "nearest_atoms_of_the_replaced_atom_Å": {"O": [1.9, 1.9, 1.9, 2.07, 2.07, 2.07]}, "by_charge": {"+1": {"nearest_atoms_Å": {"O": [2.02, 2.03, 2.05, 2.09, 2.1, 2.14]}, "guest_off_its_site_Å": 0.07, "largest_move_of_a_host_atom_Å": 0.47, "percent_of_the_trapped_carrier_on_the_guest": 0}, "0": {"nearest_atoms_Å": {"O": [2.02, 2.02, 2.03, 2.1, 2.1, 2.11]}, "guest_off_its_site_Å": 0.06, "largest_move_of_a_host_atom_Å": 0.28, "the_cell's_moment_μB": 0, "highest_filled_orbital": {"eV": -0.23, "percent_on_the_guest": 0}, "lowest_empty_orbital": {"eV": 3.1, "percent_on_the_guest": 0}}}}, "HSE06": {"moments_and_shares": "Hirshfeld's and Voronoi's, in our DFT code", "nearest_atoms_of_the_replaced_atom_Å": {"O": [1.88, 1.88, 1.89, 2.09, 2.09, 2.09]}, "by_charge": {"+2": {"is_settled": false, "nearest_atoms_Å": {"O": [1.97, 2.02, 2.05, 2.09, 2.13, 2.21]}, "guest_off_its_site_Å": 0.05, "largest_move_of_a_host_atom_Å": 1.51, "the_cell's_moment_μB": 0, "highest_filled_orbital": {"eV": -0.29, "percent_on_the_guest": 0}, "lowest_empty_orbital": {"eV": 4.04, "percent_on_the_guest": 0}}, "0": {"is_settled": false, "nearest_atoms_Å": {"O": [2.03, 2.03, 2.04, 2.11, 2.11, 2.12]}, "guest_off_its_site_Å": 0.07, "largest_move_of_a_host_atom_Å": 0.16, "the_cell's_moment_μB": 0, "highest_filled_orbital": {"eV": -0.32, "percent_on_the_guest": 0}, "lowest_empty_orbital": {"eV": 4.11, "percent_on_the_guest": 0}}}}, "DD-RSH-CAM": {"moments_and_shares": "Hirshfeld's and Voronoi's, in our DFT code", "nearest_atoms_of_the_replaced_atom_Å": {"O": [1.88, 1.88, 1.88, 2.09, 2.09, 2.1]}, "by_charge": {"+2": {"is_settled": false, "nearest_atoms_Å": {"O": [1.97, 2.02, 2.05, 2.1, 2.14, 2.22]}, "guest_off_its_site_Å": 0.04, "largest_move_of_a_host_atom_Å": 1.53, "the_cell's_moment_μB": 0, "highest_filled_orbital": {"eV": -0.3, "percent_on_the_guest": 0}, "lowest_empty_orbital": {"eV": 4.59, "percent_on_the_guest": 1}}, "0": {"is_settled": false, "nearest_atoms_Å": {"O": [2.03, 2.03, 2.03, 2.12, 2.12, 2.13]}, "guest_off_its_site_Å": 0.06, "largest_move_of_a_host_atom_Å": 0.18, "the_cell's_moment_μB": 0, "highest_filled_orbital": {"eV": -0.32, "percent_on_the_guest": 0}, "lowest_empty_orbital": {"eV": 4.78, "percent_on_the_guest": 1}}}}}, "structure": {"host": {"relaxed_in": "r²SCAN", "relaxed_by": "our DFT code", "cell": {"a": 5.734, "c": 14.243}, "sites": [["Pb", "3a", 0, 0, 0], ["Pb", "3a", 0, 0, 0.4975], ["Zr", "3a", 0, 0, 0.7297], ["Ti", "3a", 0, 0, 0.2297], ["O", "9b", 0.1667, 0.8333, 0.2936], ["O", "9b", 0.1768, 0.8232, 0.7988]], "starting_structure": "a calculated one from the Materials Project"}, "defect_in_r²SCAN": {"supercell_vectors_Å": [[5.734, -6.621, -4.748], [-2.867, 8.276, -4.748], [5.734, 6.621, 4.748]], "the_16_nearest_atoms_from_the_guest_by_charge_Å": {"+1": [["O", 1.59, -0.68, 1.04], ["O", -0.25, 1.74, 1.02], ["O", -1.39, -1.12, 1.01], ["O", 0.31, -1.53, -1.39], ["O", 1.17, 1.06, -1.38], ["O", -1.66, 0.42, -1.28], ["Pb", 0.07, 0.02, -3.38], ["Pb", -2.94, -1.69, -0.81], ["Pb", 2.93, -1.71, -0.91], ["Pb", 0.11, 3.42, -0.96], ["Pb", 0.0, -3.32, 1.52], ["Pb", -2.88, 1.7, 1.51], ["Pb", 2.91, 1.73, 1.5], ["Pb", -0.07, 0.02, 3.86], ["Zr", 0.03, -3.29, -2.32], ["Zr", 2.89, 1.66, -2.31]], "0": [["O", 1.61, -0.69, 1.01], ["O", -0.18, 1.74, 1.02], ["O", -1.39, -1.04, 1.04], ["O", 0.24, -1.56, -1.38], ["O", -1.52, 0.57, -1.33], ["O", 1.22, 1.02, -1.39], ["Pb", 0.05, 0.02, -3.35], ["Pb", -2.91, -1.69, -0.91], ["Pb", 0.14, 3.38, -0.93], ["Pb", 2.96, -1.68, -0.91], ["Pb", -0.08, -3.33, 1.51], ["Pb", -2.86, 1.72, 1.51], ["Pb", 2.92, 1.66, 1.51], ["Pb", -0.09, 0.04, 3.86], ["Zr", -2.87, 1.65, -2.33], ["Zr", 0.02, -3.32, -2.32]]}}}, "notes": {"on all the methods": ["Charges from +2 to −2 were calculated, in a supercell of 60 atoms whose images lie 10.0 Å apart. There, at one mean-value k-point, away from Γ, VASP relaxed 51 defect structures with PBEsol, and then, with r²SCAN, the best at each charge that the defect held. A relaxation stops, often at its first step in the second functional, once it is predicted to gain under 4 meV more in the first or 8 meV in the second (16 after its first step), and that gain is counted. One that runs out of steps may have up to 50 meV left. The size correction (after Kumagai and Oba) uses a static permittivity of 30 to 177 by axis. Of the structures in PBEsol, 12 began from random distortions, at a charge of 0. Where PBEsol left other forms near the best there, the lowest few were relaxed in r²SCAN too. Last, at +2, 14 in PBEsol began with two of the host's O atoms joined, which led to a lower state at a charge of +2. That stage, with its finds carried to nearby charges, lowered the first supercell's own state by 0.43 eV at +2. Since the first supercell's size can decide between close structures, one more of them, at a charge of 0, was relaxed in r²SCAN in a larger one too. No clearly lower state came of that.", "An electron that might trap itself beside it wasn't sought.", "Only the nearest neighbours are listed, so longer bonds may be left out.", "Every value leaves out spin–orbit coupling, which in r²SCAN narrows the host's gap by 0.03 eV (1%). It is strong in the 5d shell of Hf, so any level or spin that involves that shell is less sure.", "The host was relaxed with its symmetry kept. On a coarser k-mesh that both codes took, VASP's gap with the supercell's PAW files differs from our DFT code's in HSE06 by −0.056 eV (−1.4%), and in DD-RSH-CAM by +0.013 eV (+0.3%). The conduction-band bottom is set by our DFT code's gap, so depths below it from VASP's cells would change by as much against VASP's own.", "DD-RSH-CAM's share of exact exchange comes from the electronic permittivity in r²SCAN, and wasn't made self-consistent. Fitted to the screening in the random-phase approximation on r²SCAN's bands, its inverse range is 1.40 Å⁻¹.", "The search can still miss a lower structure. In 91 settled defects of a random sample, twelve further random starting structures at each charge that they held lowered the least energy at some Fermi level by over 0.1 eV in 11, in r²SCAN's first supercell. The median of those falls was 0.4 eV (17% of the gap), and the largest 1.9 eV. Counting unstable charges too, 27 of 424 states fell by over 0.1 eV. This record's values include no such further random structures.", "At a charge of +2, the search's last stage replaced its earlier state, for a gain of under 0.5 eV. That earlier state could still be the lower in a larger supercell or a hybrid.", "To scale any error here, 0.1 eV is 2.6% of this crystal's gap in HSE06. The tests and other runs of ours that the methods' notes cite mostly used earlier builds of the programs."], "on r²SCAN": ["Aligned by the mean electrostatic potential, HSE06's valence-band top lies 0.43 eV below r²SCAN's, and its conduction-band bottom 0.46 eV above r²SCAN's, whose gap is 2.99 eV with the supercell's settings. Unless it is said below, a deep level stays put while those edges move, so its depth changes by that edge's shift.", "With r²SCAN, VASP also relaxed the states that are stable or nearly so in a larger supercell, of 130 atoms whose images lie 12.8 Å apart, and corrected them likewise. That changed their energies by −0.10 eV at +2, −0.04 eV at +1 with the hole trapped and −0.05 eV at 0. The results include those changes, while the structures and the relaxation that follows a capture are the first cell's. Any other charge takes the change of the nearest one that was repeated without a trapped carrier. Counting from the valence-band top, the first cell alone gave (+1/0) at 0.21 eV.", "At the level (+1/0) the hole is localised on and around one Pb (one with 6 O neighbours). Its energy is taken from the orbital that it empties, in the distorted cell with that orbital filled, since r²SCAN would spread it out, and moves with the valence-band top from r²SCAN to HSE06.", "At a charge of 0, it has 6 O at 2.02 to 2.11 Å, where Ti had 6 O at 1.89 to 2.09 Å. At a charge of +1 the defect has the localised hole. 27% of its orbital is on one Pb, with 39% in all on three O nearby. The Pb's 6 bonds to O, of 2.52 to 2.72 Å, shorten by between 0.10 and 0.23 Å.", "At a charge of +2 it or the atoms near it can rearrange, but the best such structure that was found misses being stable by 0.18 eV where it comes nearest: it has 6 O at 1.97 to 2.19 Å, where Ti had 6 O at 1.89 to 2.09 Å, and one O atom has moved 1.5 Å towards the defect's site, and two O have formed a bond of 1.50 Å.", "These energies put the crystal 31 meV per atom above its competing phases of other formulas, so it is taken as level with them, which narrows the chemical potentials' range or fixes them.", "The following capture's numbers are only for information, and aren't settled, since the carrier is loosely trapped, and in an earlier test in GaN such a one's emission came out 0.8 eV too low, or 23% of its gap. At a charge of +1 the defect can capture an electron from the conduction-band bottom, which frees 3.68 eV. The atoms then move, by 3.7 amu^½ Å in mass-weighted distance, and give 0.80 eV to phonons, so the emission peaks at 2.88 eV. Of that relaxation, 0.24 eV is the correction for the cell's size, mostly for the ions' polarisation beyond it. The motion and its forces are only those within the cell. By the forces that set off that motion, the phonons' mean energy is 46 meV, and so the Huang–Rhys factor is 17. That makes the band 0.45 eV wide at half its height in the cold, and 0.53 eV at 300 K. The two states' parabolas cross 2.6 eV up, which is the classical barrier to capture without light. Any error in HSE06's gap passes into these energies.", "Where Hf has a partly filled d or f shell, its levels are less sure, since r²SCAN misplaces such a shell.", "O₂ is taken as no richer than at 1000 K and 1 bar, and all else is at 0 K. With the Fermi level less than 0.15 eV above the valence-band top its energy is below zero, so it would form until it had pushed the Fermi level back.", "At a charge of +1 the hole is no deeper than so loose a carrier can come out too deep, so it may not be localised at all. In GaN, two holes that spread as far over their neighbours as this one still came out about 0.2 eV too deep, or 6% of its gap, in the larger supercell. In such a compound of Pb and Ti, HSE06's gap may be too wide as well as too narrow, and the levels' depths err with it. The edges' error also passes into the formation energies of charged states, and of those with a shallow or localised carrier.", "The chemical potentials rest on energies at 0 K in r²SCAN, by our DFT code, of the elements, the host and any competing phases, each relaxed within its symmetry and searched for lower magnetic states in small cells. Those phases were picked from lists of known and predicted crystals by earlier calculations and learned potentials' estimates, so one may have been missed. Unmeasured cells that seem to be only the host with a little of the guest weren't counted.", "The formation energy depends only on the difference between the two chemical potentials, and other pairs may give the same."], "on HSE06": ["Our DFT code then relaxed the perfect cell and four of the defect's structures in HSE06, on the same lattice. The perfect cell's atoms moved by up to 0.04 Å, which gained 0.07 eV, and the defect's structures were given the same moves beforehand. The valence-band top and the gap of 3.92 eV are HSE06's by our DFT code for the crystal's own cell, whose atoms were relaxed likewise, but on a k-mesh and with its symmetry kept. That widened the gap by 0.04 eV.", "At a charge of +2, some of the holes are in a bond between the host's own O atoms. In HSE06 the lowest such bond that we found in the perfect crystal, calculated likewise, has its own level (+2/0) 0.20 eV above the valence-band top. The defect's state in HSE06 lies 0.15 eV higher than it would with such holes in such bonds far away, so they are taken as the host's, and that method counts no charge from +2 up. Whether a charge more positive than 0 is stable isn't known.", "At each structure's end our DFT code searched for a lower electronic state, with the net spin free. The atoms were held in that search, so it can miss a state that is lower only once they have moved. For the states that count it found none more than 0.03 eV lower.", "At a charge of +1 the defect was also relaxed from the structure and spin that it has in DD-RSH-CAM, which gave no clearly lower state that it holds tightly.", "With r²SCAN, VASP also relaxed the states that are stable or nearly so in a larger supercell, of 130 atoms whose images lie 12.8 Å apart, and corrected them likewise. That changed their energies by −0.10 eV at +2, −0.04 eV at +1 and −0.05 eV at 0. HSE06 wasn't run in that cell, and its energies at those charges are given the same changes. Any other charge takes the change of the nearest one that was repeated without a trapped carrier. Where its own hole is spread and not trapped, that state takes the change of the one without it.", "As the Fermi level rises through the gap, the defect's charge seems to go from +2 to 0. (+2/0) isn't settled, and came out 0.13 eV above the valence-band top and 3.79 eV below the conduction-band bottom. It takes more than one electron at once (negative U), and there the charge +1 lies 0.21 eV higher. No negative state was found to be stable in the gap.", "Counting from the valence-band top, the study from r²SCAN's energies, in HSE06's gap of 3.88 eV on r²SCAN's structure, has (+1/0) at 0.20 eV. That study's energy at a charge of +1 isn't plain r²SCAN's, whose self-interaction tends to spread a carrier. The trapped hole's energy is taken from its orbital, as calculated in the same structure without that carrier.", "At a charge of 0, it has 6 O at 2.03 to 2.12 Å, where Ti had 6 O at 1.87 to 2.11 Å. At a charge of +2, it has 6 O at 1.97 to 2.21 Å, where Ti had 6 O at 1.87 to 2.11 Å, and one O atom has moved 1.5 Å towards the defect's site, and two O have formed a bond of 1.46 Å.", "The defect's own relaxation in HSE06 gained 0.11 eV at +2, 0.07 eV at +1 and 0.14 eV at 0.", "The following capture's numbers are only for information, and aren't settled, since one of its two states isn't counted as stable. At a charge of +2 the defect can capture an electron from the conduction-band bottom, which frees 3.58 eV. The atoms then move, by 14.1 amu^½ Å in mass-weighted distance, and give 3.44 eV to phonons, so the emission peaks at 0.14 eV. Of that relaxation, 0.03 eV is the correction for the cell's size, mostly for the ions' polarisation beyond it. The motion and its forces are only those within the cell. Any error in HSE06's gap passes into these energies. So this capture's relaxation may include a step from one well to another, which one pair of parabolas doesn't describe, and no phonon energy, Huang–Rhys factor, barrier or width is given. This capture is at the level (+2/+1), 0.34 eV above the valence-band top and 3.58 eV below the conduction-band bottom. That isn't among the levels above, since the state at a charge of +1 misses being stable by 0.21 eV where it comes nearest. In that state, with one unpaired electron and 69% of the atoms' spin on one Pb and three O, it has 6 O at 2.03 to 2.14 Å, where Ti had 6 O at 1.87 to 2.11 Å.", "Where Hf has a partly filled d or f shell, its levels are less sure, since its starting structures and spins come from semilocal functionals, and a hybrid too can misplace such a shell. That near the valence-band top, and at so high a charge, (+2/0) may not lie in the gap at all, given the error of the correction for the cell's size.", "In such a compound of Pb and Ti, HSE06's gap may be too wide as well as too narrow, and the levels' depths err with it.", "This Hf has no valence electron left to give once the defect's charge is 0, so at +2 the further holes are on the host's atoms."], "on DD-RSH-CAM": ["Our DFT code then relaxed the perfect cell and four of the defect's structures in DD-RSH-CAM, on the same lattice. The perfect cell's atoms moved by up to 0.06 Å, which gained 0.17 eV, and the defect's structures were given the same moves beforehand. The valence-band top and the gap of 4.42 eV are DD-RSH-CAM's by our DFT code for the crystal's own cell, whose atoms were relaxed likewise, but on a k-mesh and with its symmetry kept. That widened the gap by 0.05 eV. DD-RSH-CAM's share of exact exchange falls from 100% at short range to 16% at long range, which is the inverse of the crystal's electronic permittivity, and is half way between at 0.3 Å. Where a band edge is made of d levels whose shell isn't full, DD-RSH-CAM's gap can be far too wide: by 1 to 3 eV in the monoxides from MnO to NiO (Liu et al., 2020, J. Phys.: Condens. Matter 32, 015502). In our tests it is 0.7 eV too wide in TiO₂, whose shell is empty, and in LiCoO₂, whose cobalt has no moment, it is 6.5 eV where HSE06 gives 4.2.", "At a charge of +2, some of the holes are in a bond between the host's own O atoms. In DD-RSH-CAM the lowest such bond that we found in the perfect crystal, calculated likewise, has its own level (+2/0) 0.51 eV above the valence-band top. The defect's state in DD-RSH-CAM lies 0.18 eV higher than it would with such holes in such bonds far away, so they are taken as the host's, and that method counts no charge from +2 up. Whether a charge more positive than 0 is stable isn't known.", "At each structure's end our DFT code searched for a lower electronic state, with the net spin free. The atoms were held in that search, so it can miss a state that is lower only once they have moved. For the states that count it found none more than 0.03 eV lower.", "At a charge of +1 the defect was also relaxed from the structure and spin that it has in HSE06, which gave no clearly lower state that it holds tightly.", "With r²SCAN, VASP also relaxed the states that are stable or nearly so in a larger supercell, of 130 atoms whose images lie 12.8 Å apart, and corrected them likewise. That changed their energies by −0.10 eV at +2, −0.04 eV at +1 and −0.05 eV at 0. DD-RSH-CAM wasn't run in that cell, and its energies at those charges are given the same changes. Any other charge takes the change of the nearest one that was repeated without a trapped carrier. Where its own hole is spread and not trapped, that state takes the change of the one without it.", "As the Fermi level rises through the gap, the defect's charge seems to go from +2 to 0. (+2/0) isn't settled, and came out 0.41 eV above the valence-band top and 4.00 eV below the conduction-band bottom. It takes more than one electron at once (negative U), and there the charge +1 lies 0.25 eV higher. No negative state was found to be stable in the gap.", "Counting from the valence-band top, the study from r²SCAN's energies, in HSE06's gap of 3.9 eV, has (+1/0) at 0.20 eV. That puts (+1/0) 3.68 eV below HSE06's conduction-band bottom. That study's energy at a charge of +1 isn't plain r²SCAN's, whose self-interaction tends to spread a carrier. The trapped hole's energy is taken from its orbital, as calculated in the same structure without that carrier.", "At a charge of 0, it has 6 O at 2.03 to 2.13 Å, where Ti had 6 O at 1.86 to 2.11 Å. At a charge of +2, it has 6 O at 1.97 to 2.22 Å, where Ti had 6 O at 1.86 to 2.11 Å, and one O atom has moved 1.5 Å towards the defect's site, and two O have formed a bond of 1.45 Å.", "The defect's own relaxation in DD-RSH-CAM gained 0.22 eV at +2, 0.33 eV at +1 and 0.30 eV at 0.", "The following capture's numbers are only for information, and aren't settled, since one of its two states isn't counted as stable. At a charge of +2 the defect can capture an electron from the conduction-band bottom, which frees 3.75 eV. The atoms then rearrange, by 14.1 amu^½ Å in mass-weighted distance, and give 3.25 eV to phonons, so the emission peaks at 0.50 eV. An atom moves by 1.5 Å or more, even to the nearest copy of the final structure. Any error in DD-RSH-CAM's gap passes into these energies. So this capture's relaxation may include a step from one well to another, which one pair of parabolas doesn't describe, and no phonon energy, Huang–Rhys factor, barrier or width is given. This capture is at the level (+2/+1), 0.66 eV above the valence-band top and 3.75 eV below the conduction-band bottom. That isn't among the levels above, since the state at a charge of +1 misses being stable by 0.25 eV where it comes nearest. In that state, with one unpaired electron and 66% of the atoms' spin on one Pb and two O, it has 6 O at 2.02 to 2.13 Å, where Ti had 6 O at 1.86 to 2.11 Å.", "Where Hf has a partly filled d or f shell, its levels are less sure, since its starting structures and spins come from semilocal functionals, and a hybrid too can misplace such a shell.", "This Hf has no valence electron left to give once the defect's charge is 0, so at +2 the further holes are on the host's atoms."]}, "run_times": ["HSE06 single point, with a search for lower states, in our DFT code, 2 runs (60 atoms): 232 to 652 s each on 8 vCPUs (AMD EPYC).", "HSE06 relaxation, with a search for lower states, in our DFT code, 6 runs (60 atoms): 218 to 2,974 s each on 8 vCPUs (AMD EPYC, Intel Xeon).", "HSE06 band edges of the host in our DFT code (10 atoms): 26 s on 16 vCPUs (AMD EPYC).", "HSE06 relaxation of the host's own cell in our DFT code (10 atoms): 149 s on 8 vCPUs (Intel Xeon).", "HSE06 band edges of the host in our DFT code (10 atoms): 80 s on 8 vCPUs (Intel Xeon).", "DD-RSH-CAM single point, with a search for lower states, in our DFT code, 2 runs (60 atoms): 562 to 2,635 s each on 8 vCPUs (AMD EPYC).", "DD-RSH-CAM relaxation, with a search for lower states, in our DFT code, 7 runs (60 atoms): 348 to 3,119 s each on 8 vCPUs (AMD EPYC, Intel Xeon).", "DD-RSH-CAM band edges of the host in our DFT code (10 atoms): 46 s on 16 vCPUs (AMD EPYC).", "DD-RSH-CAM relaxation of the host's own cell in our DFT code (10 atoms): 126 s on 8 vCPUs (AMD EPYC).", "DD-RSH-CAM band edges of the host in our DFT code (10 atoms): 94 s on 8 vCPUs (AMD EPYC).", "HSE06 single point of a reference in our DFT code, 2 runs (2 atoms): 37 to 61 s each on 8 vCPUs (AMD EPYC).", "r²SCAN single point, with a search for lower states, in our DFT code, 3 runs (60 atoms): 36 to 45 s each on 8 vCPUs (AMD EPYC).", "r²SCAN single point of a reference in our DFT code, 2 runs (2 atoms): 6 to 7 s each on 8 vCPUs (AMD EPYC)."]}